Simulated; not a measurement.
{"formula": "PbBiO2Br", "space_group": "Cmcm", "property": "orbital make-up of the electronic states", "method": {"name": "r²SCAN, with Löwdin's projections of the states", "program": "our DFT code", "known_error": "In our tests on 61 crystals, our DFT code and VASP agreed within 0.05 eV on a centre and 1 point on a share nine times in ten, but another choice of orbitals often changes a share by 10 to 60% of itself, and typically moves a centre by 0.1 eV, or by 0.3 for an early metal's d and 0.7 for a metal's p."}, "notes": ["Our DFT code projects the states on free atoms' orbitals, made orthogonal by Löwdin's method, and our own script averages over energy, so counts and shares are approximate.", "A shell's centre is the mean energy of the middle 80% of its filled states, over all its element's atoms, and its marks are the means around their 10% and 90% points. Its count includes its share of the bonds, so a formally empty shell has one too.", "What a shell has below the lowest energy that is counted, as in the 2s bands of N, O and F, is left out, so its count can be short.", "Energies are from the valence-band top, and states are counted down to −12 eV, or −17 for Pb 6s and Bi 6s. A shell may have gaps between its marks, so its centre is a mean and needn't be a level. Weight in a distant band can pull a mark far out, and the centre too.", "The shares of the highest filled and the lowest empty state are means over any states that are degenerate with them. Those within 0.3 eV can differ, since a flatter band nearby can outweigh that state.", "The rest of the states lies in shells that aren't named, such as most elements' outer s, or in no orbital, as between the atoms.", "These states are calculated without spin–orbit coupling, which would split Bi 6p, Br 4p and Pb 6p.", "The remaining notes are on the crystal's structure and ground state.", "With spin–orbit coupling a gap in r²SCAN is usually too narrow, so it needn't be nearer the real one than the gap without."], "values": {"filled_shells": {"Pb 6s": {"electrons_per_atom": 1.9, "centre_eV": -5.58, "lower_mark_eV": -7.3, "upper_mark_eV": -0.4}, "Pb 6p": {"electrons_per_atom": 1.0, "centre_eV": -2.8, "lower_mark_eV": -4.4, "upper_mark_eV": -1.2}, "Bi 6s": {"electrons_per_atom": 1.7, "centre_eV": -8.55, "lower_mark_eV": -10.2, "upper_mark_eV": -1.5}, "Bi 6p": {"electrons_per_atom": 1.4, "centre_eV": -3.33, "lower_mark_eV": -4.7, "upper_mark_eV": -1.3}, "O 2p": {"electrons_per_atom": 4.9, "centre_eV": -2.57, "lower_mark_eV": -5.8, "upper_mark_eV": -0.8}, "Br 4p": {"electrons_per_atom": 5.5, "centre_eV": -1.59, "lower_mark_eV": -3.2, "upper_mark_eV": -0.7}}, "shares_within_0.3_eV_of_the_valence_band_top_percent": {"O 2p": 46, "Br 4p": 27, "Pb 6s": 17, "Bi 6s": 5, "Pb 6p": 2, "Bi 6p": 1, "the rest": 2}, "shares_within_0.3_eV_of_the_conduction_band_bottom_percent": {"Pb 6p": 40, "Bi 6p": 36, "O 2p": 3, "Bi 6s": 2, "Br 4p": 1, "Pb 6s": 1, "the rest": 17}, "shares_of_the_highest_filled_state_percent": {"O 2p": 42, "Br 4p": 31, "Pb 6s": 18, "Bi 6s": 5, "Pb 6p": 2, "Bi 6p": 1, "the rest": 1}, "shares_of_the_lowest_empty_state_percent": {"Pb 6p": 42, "Bi 6p": 37, "O 2p": 1, "Bi 6s": 1, "the rest": 20}}, "structure": {"cell": {"a": 5.714, "b": 12.952, "c": 5.648}, "sites": [["Pb", "4c", 0, 0.1013, 0.25], ["Bi", "4c", 0, 0.4158, 0.25], ["O", "8e", 0.2646, 0, 0], ["Br", "4c", 0, 0.7545, 0.25]], "relaxed_in": "r²SCAN", "starting_structure": "a calculated one from the Open Quantum Materials Database"}, "ground_state": {"method": "r²SCAN", "program": "our DFT code", "energy_above_hull_meV_per_atom": 0, "magnetic_order": "none"}, "notes_on_the_results": {"notes": ["The remaining notes are on the crystal's structure and ground state.", "Without spin–orbit coupling, a wide gap in r²SCAN of an oxide of Bi is typically within about 10% of the measured edge of absorption."]}, "run_times": {"this_property": ["Our DFT code, r²SCAN single point with density of states (10 atoms, 5×5×5 k-mesh, 1,210-point k-mesh for the density of states): 21 s on 16 vCPUs (Intel Xeon)."]}}